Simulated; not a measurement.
{"formula": "Ba2SrSc2O6", "space_group": "I4/mmm", "property": "lattice thermal conductivity", "of": {"temperature_K": 600}, "method": {"name": "the phonons' Boltzmann equation with three-phonon, four-phonon and isotope scattering, and wave-like tunnelling between branches, on forces from r²SCAN", "program": "The DFT code, phono3py 4.13 and FourPhonon 1.3, with our own scripts for the force constants", "known_error": "In our test of r²SCAN near 300 K on 7 crystals with such strongly damped phonons, it was typically a factor of 1.4 from the measured value, and mostly too low."}, "notes": ["The crystal is taken as perfectly ordered, and any mixing of its elements on one kind of site, as in a solid solution, would usually lower the conductivity, and greatly if their masses differ widely.", "The conductivity is a mean over directions, for the perfect lattice as it is at 0 K, whether or not that survives to this temperature.", "The force constants were fitted to the forces in 80 randomly displaced supercells, with Born charges found by perturbation theory with r²SCAN.", "The strongest bonds set the cubic forces' share, which says little of a loosely held atom.", "The carriers' medians are weighted by the heat that each mode carries, and that of the free path needn't be the product of the other two. These medians follow whichever modes still carry the heat, so more scattering can raise them.", "Branches are counted from the lowest at each wavevector.", "The phonons' mesh has 726 wavevectors, and a listed mode's share of the heat is that of all its equivalent wavevectors together. The modes nearest Γ also stand for the longer waves that the mesh misses, so their shares, and those of the lowest frequencies, depend on the mesh. The four-phonon rates are sampled at random, so the lifetime and share of a mode that is scattered mostly that way can be far off.", "Tunnelling between branches is in the conductivity, and is left out of the shares of the heat and of the medians.", "Wavevectors q are in the reciprocal axes of the conventional cell.", "The remaining notes are on the crystal's structure and ground state.", "The gap in r²SCAN is typically 20 to 30% too narrow, by our tests."], "caution": "Some of these results are doubtful; see the notes after them.", "values": {"conductivity_W_per_m_K": 2.2, "conductivity_by_axis_W_per_m_K": {"a": 2.6, "b": 2.6, "c": 1.4}, "isotopically_pure_conductivity_W_per_m_K": 2.2, "conductivity_in_100_nm_grains_W_per_m_K": 1.9, "conductivity_by_axis_within_one_100_nm_grain_W_per_m_K": {"a": 2.3, "b": 2.3, "c": 1.2}, "frequency_below_which_heat_is_carried_in_100_nm_grains_cm-1": {"50%": 87, "90%": 372}, "percent_of_heat_by_the_lowest_three_branches_in_100_nm_grains": 45, "lattice_thermal_diffusivity_mm2_per_s": 0.89, "isochoric_heat_capacity_MJ_per_m3_K": 2.47, "heat_carriers": {"median_free_path_nm": 4.6, "median_speed_km_per_s": 2.7, "median_lifetime_ps": 2.3, "percent_of_heat_capacity_that_carries_half_the_heat": 2.0}, "frequency_below_which_heat_is_carried_cm-1": {"50%": 71, "90%": 362}, "percent_of_heat_by_frequency_cm-1": {"0 to 50": 36, "50 to 100": 22, "100 to 150": 6, "150 to 200": 3, "200 to 250": 6, "250 to 300": 7, "300 to 350": 8, "350 to 400": 5, "400 to 450": 2, "over 450": 5}, "percent_of_heat_by_branch": {"1": 18, "2": 18, "3": 16, "4": 2, "5": 5, "6": 1, "7 to 33": 40}, "modes_that_carry_the_most_heat": [{"branch": 3, "at": "q = (1/11, 0, 0)", "equivalent_wavevectors": 4, "frequency_cm-1": 41, "speed_km_per_s": 5.2, "lifetime_ps": 9.6, "percent_of_heat": 4.1}, {"branch": 3, "at": "q = (1/11, 0, 1/3)", "equivalent_wavevectors": 8, "frequency_cm-1": 49, "speed_km_per_s": 5.0, "lifetime_ps": 6.3, "percent_of_heat": 3.8}, {"branch": 2, "at": "q = (1/11, 0, 0)", "equivalent_wavevectors": 4, "frequency_cm-1": 30, "speed_km_per_s": 3.8, "lifetime_ps": 15, "percent_of_heat": 3.4}, {"branch": 2, "at": "q = (1/11, 0, 1/3)", "equivalent_wavevectors": 8, "frequency_cm-1": 33, "speed_km_per_s": 3.5, "lifetime_ps": 9.8, "percent_of_heat": 3.0}, {"branch": 1, "at": "q = (1/11, 0, 1/3)", "equivalent_wavevectors": 8, "frequency_cm-1": 29, "speed_km_per_s": 3.0, "lifetime_ps": 13, "percent_of_heat": 2.9}, {"branch": 3, "at": "q = (0, 0, 1/3)", "equivalent_wavevectors": 2, "frequency_cm-1": 30, "speed_km_per_s": 5.5, "lifetime_ps": 19, "percent_of_heat": 2.8}, {"branch": 1, "at": "q = (1/11, 0, 0)", "equivalent_wavevectors": 4, "frequency_cm-1": 22, "speed_km_per_s": 3.0, "lifetime_ps": 18, "percent_of_heat": 2.4}, {"branch": 2, "at": "q = (1/11, 1/11, 1/3)", "equivalent_wavevectors": 8, "frequency_cm-1": 38, "speed_km_per_s": 3.2, "lifetime_ps": 7.5, "percent_of_heat": 1.6}], "heat_capacity_weighted_anharmonic_linewidth_percent_of_frequency": 5.8, "cubic_forces_at_classical_thermal_displacements_percent_of_harmonic": 21, "four_phonon_percent_of_heat_carrying_phonons_scattering": 16, "tunnelling_percent_of_conductivity": 20}, "structure": {"cell": {"a": 4.109, "c": 20.813}, "sites": [["Ba", "4e", 0, 0, 0.1801], ["Sr", "2a", 0, 0, 0], ["Sc", "4e", 0, 0, 0.4031], ["O", "4e", 0, 0, 0.3082], ["O", "8g", 0, 0.5, 0.079]], "relaxed_in": "r²SCAN", "starting_structure": "a calculated one from the Open Quantum Materials Database"}, "ground_state": {"method": "r²SCAN", "program": "dft", "energy_above_hull_meV_per_atom": 0, "magnetic_order": "none"}, "notes_on_the_results": {"notes": ["The conductivity would be 16% higher without four-phonon scattering, and 1% lower in the relaxation-time approximation.", "Our own correction for the longest sound waves, which phono3py's mesh samples poorly, gives 9% of the conductivity.", "The grains' walls are taken to scatter every phonon. The conductivity in grains includes 0.45 W/(m K) of tunnelling, which was calculated again with the walls' scattering added to the modes' widths. The values by axis within one grain include tunnelling.", "Tunnelling isn't calculated again for the mean values without four-phonon scattering and with one isotope of each element, but is held at 0.45 W/(m K).", "By the fitted force constants, the lowest optical mode at Γ is 69 cm⁻¹, moving the atoms mostly perpendicular to c, with 80% of its kinetic energy on Ba and 12% on Sc; and the lowest mode of the waves that double the cell, at the zone-boundary point q = (0, 0, 1), is 42 cm⁻¹, moving the atoms mostly perpendicular to c, with 77% of its kinetic energy on Ba, 12% on Sc and 11% on O. A mode can be low because its atoms are heavy, so these shares needn't show which atom is held most loosely.", "At 600 K its phonons are strongly damped. Heat then also shifts their frequencies, which is left out, and can change the value by a third or more.", "A separate calculation of its harmonic spectrum, by frozen waves, found no imaginary mode at its own wavevectors."]}, "run_times": {"this_property": ["Drawing of randomly displaced supercells: 1 s on 4 vCPUs (Intel Xeon).", "r²SCAN single point, 40 runs: from 11 s (33 atoms, 6 k-points) to 23 s (33 atoms, 12 k-points) on 4 vCPUs (AMD EPYC), summing to 12 min.", "r²SCAN single point, 44 runs: from 7 s (55 atoms, 6 k-points) to 12 s (55 atoms, 2×2×2 k-mesh) on 16 vCPUs (AMD EPYC), summing to 7.1 min.", "r²SCAN DFPT permittivity and Born charges with their ground state (11 atoms, 64 k-points, further k-points of its own for the field's response): 20 s on 4 vCPUs (AMD EPYC).", "phono3py and FourPhonon, phonon Boltzmann transport with three-phonon scattering and randomly sampled four-phonon processes, after a fit of force constants to given forces (11 atoms, 726 three-phonon q-points): 3.9 min on 16 vCPUs (AMD EPYC).", "Together these used 3.8 vCPU-hours."]}}